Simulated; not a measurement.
{"formula": "Ba2Pt3CuGa4", "space_group": "P-4m2", "property": "relaxed structure and formation energy", "method": {"name": "r²SCAN", "program": "our DFT code", "known_error": "On alloys and other crystals with few anions or none in our tests, it missed measured formation enthalpies by 0.05 eV per atom and volumes by 1.5% on average. Its competing phases and elements may have used any of our builds. Put on one zero, their energies agreed within 0.13 meV per atom in nine of ten, but about one magnetic run in fifty ended in another state."}, "notes": ["A learned potential took the relaxation's first steps, and DFT finished it. No distortion of lower symmetry was looked for, except any that an order of spins or orbitals brings, so the crystal may be unstable against one.", "The values with spin–orbit coupling rest on a further run, with no atom moved. All the others leave it out. In our tests on six compounds, our DFT code and VASP differed by 0.01 eV per atom on average in the coupling's effect on the formation energy.", "The hull is built from a list of measured and predicted phases of these elements, in the same method. Most of those were relaxed by a learned potential and then loosely by DFT, which in a few left the potential's cell as it was.", "In our tests the cohesive energies of 22 transition metals missed by 0.4 eV per atom on average, and a compound carries its elements' errors in proportion.", "The states at the Fermi level are averaged over about 0.1 eV.", "A label such as Pt1 counts that element's sites, in the structure's order.", "The formation energy is relative to bcc Ba, fcc Pt, fcc Cu and α-Ga.", "Our list of phases has no other structure of this formula, so none was compared."], "values": {"formation_energy_eV_per_atom": -0.732, "energy_above_hull_meV_per_atom": 48, "cohesive_energy_eV_per_atom": 4.37, "band_gap_eV": 0.0, "states_at_fermi_level_per_eV_per_atom": 0.51, "unenhanced_sommerfeld_coefficient_mJ_per_K2_per_mol_of_atoms": 1.2, "density_g_per_cm3": 9.55, "volume_Å3_per_atom": 20.9, "magnetic_order": "none", "formation_energy_with_spin_orbit_eV_per_atom": -0.712, "band_gap_with_spin_orbit_eV": 0.0, "states_at_fermi_level_with_spin_orbit_per_eV_per_atom": 0.52, "dimensions_of_bonding": 3, "is_polar": false, "nearest_neighbours_Å": {"Cu–Ga": 2.55, "Pt–Ga": 2.55, "Ba–Pt": 3.39}, "neighbours": {"Ba": "6 Pt (2 at 3.39 and 4 at 3.45 Å), 2 Cu at 3.39 Å and 9 Ga (4 at 3.45, 4 at 3.46 and 1 at 3.72 Å)", "Pt1": "4 Ga at 2.55 Å, 4 Cu at 3.19 Å and 4 Ba at 3.39 Å", "Pt2": "5 Ga (4 at 2.59 and 1 at 2.67 Å) and 4 Ba at 3.45 Å", "Cu": "4 Ga at 2.55 Å, 4 Pt at 3.19 Å and 4 Ba at 3.39 Å", "Ga1 and Ga2": "4 Pt at 2.59 Å, 4 Ga at 3.19 Å and 4 Ba at 3.45 Å", "Ga3": "3 Pt (2 at 2.55 and 1 at 2.67 Å), 2 Cu at 2.55 Å and 5 Ba (4 at 3.46 and 1 at 3.72 Å)"}, "lowest_mixture_of_other_formulas": [{"formula": "BaPt2Ga2", "space_group": "P2_1/c", "share_of_atoms": 0.658, "formation_energy_eV_per_atom": -0.92, "structure_is_from": "the Materials Project"}, {"formula": "BaCu2Ga3", "space_group": "Cmcm", "share_of_atoms": 0.158, "formation_energy_eV_per_atom": -0.367, "structure_is_from": "OQMD"}, {"formula": "BaPtGa", "space_group": "P2_13", "share_of_atoms": 0.111, "formation_energy_eV_per_atom": -0.92, "structure_is_from": "OQMD"}, {"formula": "BaCu9Ga4", "space_group": "I4/mcm", "share_of_atoms": 0.074, "formation_energy_eV_per_atom": -0.193, "structure_is_from": "Alexandria"}], "energy_above_that_mixture_meV_per_atom": 48}, "structure": {"cell": {"a": 4.507, "c": 10.291}, "sites": [["Ba", "2g", 0, 0.5, 0.2457], ["Pt", "1a", 0, 0, 0], ["Pt", "2g", 0, 0.5, 0.6249], ["Cu", "1b", 0.5, 0.5, 0], ["Ga", "1c", 0.5, 0.5, 0.5], ["Ga", "1d", 0, 0, 0.5], ["Ga", "2g", 0, 0.5, 0.8846]], "relaxed_in": "r²SCAN", "before_relaxation": {"source": "a calculated one from the Alexandria database", "space_group": "P-4m2", "cell": {"a": 4.565, "c": 10.358}, "sites": [["Ba", "2g", 0, 0.5, 0.245], ["Pt", "1a", 0, 0, 0], ["Pt", "2g", 0, 0.5, 0.625], ["Cu", "1b", 0.5, 0.5, 0], ["Ga", "1c", 0.5, 0.5, 0.5], ["Ga", "1d", 0, 0, 0.5], ["Ga", "2g", 0, 0.5, 0.8854]]}}, "notes_on_the_results": {"notes": ["No lower state came from starting with parallel or opposed spins."]}, "run_times": {"relaxation_and_ground_state": ["The learned potential PET-MAD, first guess at the structure, which DFT may not use (10 atoms): 14 s on 4 vCPUs (AMD EPYC).", "Our DFT code, r²SCAN single point, 9 runs (10 atoms): from 16 s (192 k-points, light settings) to 52 s (192 k-points, spin-polarised, light settings) on 4 vCPUs (AMD EPYC), summing to 4.4 min.", "Our DFT code, r²SCAN single point, 3 runs (20 atoms, spin-polarised, light settings): from 22 s (98 k-points) to 33 s (96 k-points) on 16 vCPUs (AMD EPYC), summing to 79 s.", "Our DFT code, r²SCAN relaxation, 2 runs (10 atoms, 5 steps): 11 s (196 k-points) and 23 s (432 k-points) on 16 vCPUs (AMD EPYC).", "Our DFT code, r²SCAN single point with band energies (10 atoms, 216 k-points, bands at 121 k-points): 25 s on 16 vCPUs (AMD EPYC).", "Our DFT code, r²SCAN single point with density of states (10 atoms, 147 k-points, 1,176-point k-mesh for the density of states): 20 s on 16 vCPUs (AMD EPYC).", "Our DFT code, r²SCAN+SOC single point with density of states (10 atoms, 147 k-points, 1,176-point k-mesh for the density of states): 51 s on 16 vCPUs (AMD EPYC).", "Together these used 74 vCPU-minutes."]}}